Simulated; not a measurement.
{"subject": "Diffusion of one Zr adatom at an A step (with a square microfacet) of Rh(111)", "series": ["Adatoms at an A step (with a square microfacet) of Rh(111), in which the adatom changes", "Zr adatoms at an A step (with a square microfacet) of metals' close-packed faces, in which the substrate's metal changes"], "substrate": "The cell has Rh₈₀ and one adatom, in 10.69 × 11.02 Å at 90°, and is 24.1 Å high. It was cut from the fcc crystal (a = 3.780 Å in PBEsol), with close-packed rows along x, and its lowest 40 atoms are held. The slab is the vicinal (3 2 2) face, whose straight steps have no kinks and lie only four or five rows apart. The clean slab was relaxed in each semilocal method, also from one random shake, which found nothing lower by over 0.02 eV. No other reconstruction was tried, whatever the real face does.", "method": {"PBEsol": "Plane-wave PAW in the DFT code, with a cutoff of 420 eV (the middle of a smooth one), 3 × 3 k-points centred on Γ, Gaussian smearing of 0.15 eV extrapolated to zero, and a dipole correction. Sites and saddles were run without spin, unless a test of each found a lower magnetic state. Each site and saddle is converged to 0.03 eV/Å on DFT's own forces, and each saddle's DFT curvature along its path is negative or nearly zero, unless a doubt says otherwise. Forces had an SCF tolerance of 1e-6 eV an atom, which is looser than the default. Each energy had the default, and the program's search for lower electronic states. In a magnetic slab that search keeps the order of the slab's moments.", "r²SCAN+rVV10": "Converged in the same way at its own lattice constant (+0.2%), with a cutoff of 450 eV. Its points began at PBEsol's, and it had no search of its own for other sites or paths.", "RPBE": "Converged in the same way at its own lattice constant (+1.9%), with a cutoff of 420 eV. Its points began at PBEsol's, and it had no search of its own for other sites or paths.", "search": "The learned potential PET-MAD-S v1.6.0, corrected to this case's 31 PBEsol points, proposed the structures. From 18 unlike places it found 6 sites and traced 8 paths between sites, and 5 exchanges with one surface atom, of which DFT followed the lowest if it came within about 0.6 eV of the hops. Every energy here is DFT's, but which sites a saddle joins, and the stability of each point in other directions, rest on that corrected potential.", "left_out": "The energies have no zero-point or thermal part, and no spin–orbit coupling. The cell is neutral, and the surface has no defects but those named."}, "known_errors": ["Against 5 measured barriers along steps, r²SCAN+rVV10's median error is 35% (0.27 eV), and against 10 measured Ehrlich–Schwoebel barriers it is 0.15 eV (120% of their mean size), with 0.68 eV the worst. PBEsol's are 39% and 136%, and RPBE's 30% and 98%. Always guessing the median measured value would err by 18% and 0.05 eV (44%), so both miss our marks. It was noticed afterwards that one measured descent probably counts from a trap at the step's brink. Counted so, r²SCAN+rVV10's median error falls to 0.10 eV (85%), which still misses. Real steps have kinks, at which descent can be easier. On flat faces, mostly of metals, r²SCAN+rVV10's barriers have a median error of 26% against 87 measurements, which misses our mark of 20%.", "Against 26 measured adsorption energies of metal atoms, nearly all on metals, r²SCAN+rVV10's median error is 26% (0.53 eV; always guessing the measured median gives 15%), and it binds too strongly in 21. That misses our mark of 10%.", "A harder search from other starts, begun on another potential, was made for 7 random cases of this sort (1 slower one had not ended, and may do worse). It changed none of 27 barriers by over 0.03 eV, and 1 more had a value in only one of the searches. Rearranged structures are only met by chance, and it met one over 0.1 eV below the usual search's lowest in none of those cases.", "In 4 random cases at steps, one more layer with a finer k-mesh and more vacuum changed barriers by a mean of 0.02 eV (4% of their mean size) and at most 0.05 eV, and adsorption energies by a mean of 0.01 eV (1% or less of their mean size) and at most 0.01 eV. It changed one case's Ehrlich–Schwoebel barriers by more, from +0.09 to -0.06 eV by a hop, and from -0.07 to -0.16 by exchange. Wider terraces weren't tried. "], "meanings": "An adsorption energy is from the clean slab and the free atom, and is negative where the atom binds. The terrace's hop runs along the step, between the first and second rows behind the edge's own. A barrier for descending counts from the lowest site at the brink, or from the terrace's if the brink has none. An Ehrlich–Schwoebel barrier is the descent's saddle less that of the terrace's hop. In an exchange the adatom takes the place of an atom of the edge, and pushes it out to the step's foot. Exchange on the terrace and along the foot isn't covered, though on some (100) faces it is the terrace's easier move.", "doubts": ["Some of these results are doubtful; see the notes after them."], "energies_eV": {"barrier for hopping on the terrace": {"PBEsol": 0.295, "r²SCAN+rVV10": 0.281, "RPBE": 0.269}, "barrier for hopping along the step's foot": {"PBEsol": 0.391, "r²SCAN+rVV10": 0.37, "RPBE": 0.375}, "barrier for descending by a hop": {"PBEsol": 0.865, "r²SCAN+rVV10": 0.811, "RPBE": 0.779}, "Ehrlich–Schwoebel barrier, by a hop": {"PBEsol": 0.905, "r²SCAN+rVV10": 0.909, "RPBE": 0.821}, "barrier for descending by exchange": {"PBEsol": 0.41, "r²SCAN+rVV10": 0.352, "RPBE": 0.313}, "Ehrlich–Schwoebel barrier, by exchange": {"PBEsol": 0.45, "r²SCAN+rVV10": 0.45, "RPBE": 0.354}, "energy at the step's foot, from the terrace": {"PBEsol": -1.088, "r²SCAN+rVV10": -1.085, "RPBE": -0.936}, "adsorption energy at the step's foot": {"PBEsol": -9.303, "r²SCAN+rVV10": -8.588, "RPBE": -7.869}}, "agreement_between_methods": ["The barrier for hopping along the step's foot spans 0.021 eV among these 3 methods, or 6% of their mean size.", "The adsorption energy at the step's foot spans 1.434 eV among these 3 methods, or 17% of their mean size.", "Of descent by a hop and descent by exchange, descent by exchange is lower in PBEsol, r²SCAN+rVV10 and RPBE.", "They agree on the sign of each energy that more than one of them gives."], "rates_per_second": {"about": "At 25, 100, 250 and 400 °C, for crossing one copy of that saddle from the site that its barrier counts from, by transition-state theory with no tunnelling or recrossing. Every method takes PBEsol's prefactors, which treat the adatom alone, on a held slab, as a quantum harmonic oscillator. The prefactors haven't been checked against measurements, and an error of 0.1 eV in a barrier changes a rate 49-fold at 25 °C and 5.6-fold at 400 °C.", "hopping on the terrace": {"prefactor": "2.3e12, 2.3e12, 2.3e12, 2.3e12 (from vibrations of 2.8, 3.0 and 7.2 THz at the site, and 3.6 and 7.2 THz across the saddle)", "PBEsol": "2.4e7, 2.4e8, 3.3e9, 1.4e10", "r²SCAN+rVV10": "4.1e7, 3.7e8, 4.5e9, 1.8e10", "RPBE": "6.6e7, 5.4e8, 5.9e9, 2.2e10", "fastest_over_slowest": "2.8, 2.2, 1.8, 1.6"}, "hopping along the step's foot": {"prefactor": "2.8e12, 2.8e12, 2.8e12, 2.8e12 (from vibrations of 2.7, 3.2 and 6.1 THz at the site, and 2.9 and 6.6 THz across the saddle)", "PBEsol": "6.8e5, 1.4e7, 4.7e8, 3.3e9", "r²SCAN+rVV10": "1.5e6, 2.8e7, 7.5e8, 4.7e9", "RPBE": "1.3e6, 2.4e7, 6.7e8, 4.3e9", "fastest_over_slowest": "2.3, 1.9, 1.6, 1.4"}, "descending by a hop": {"prefactor": "1.9e12, 1.9e12, 1.9e12, 1.9e12 (from vibrations of 2.6, 3.0 and 7.0 THz at the site, and 4.2 and 6.9 THz across the saddle)", "PBEsol": "4.6e-3, 4.0e0, 8.9e3, 6.4e5", "r²SCAN+rVV10": "3.7e-2, 2.1e1, 2.9e4, 1.6e6", "RPBE": "1.3e-1, 5.8e1, 6.0e4, 2.8e6", "fastest_over_slowest": "28, 15, 6.7, 4.4"}, "descending by exchange": {"prefactor": "2.3e12, 2.3e12, 2.3e12, 2.3e12 (assumed to be that for hopping on the terrace, so these rates may be tenfold off or more)", "PBEsol": "2.7e5, 6.7e6, 2.6e8, 2.0e9", "r²SCAN+rVV10": "2.6e6, 4.1e7, 9.4e8, 5.3e9", "RPBE": "1.2e7, 1.4e8, 2.2e9, 1.0e10", "fastest_over_slowest": "44, 20, 8.6, 5.3"}}, "sites_and_saddles_in_PBEsol": {"terrace site": {"nearest_neighbours_A": "1 Rh at 2.41, 2 Rh at 2.42", "distance_beyond_the_edge's_row_A": -3.01, "height_over_the_edge's_row_A": 1.89, "most_displaced_atom_of_the_slab": "Rh, by 0.11 Å", "adatom's_Bader_charge_e": 1.26, "adatom's_Hirshfeld_moment_muB": 0.0, "change_in_the_work_function_eV": -0.94, "atoms_around_the_adatom_A": "Zr 0.00 0.00 0.00; Rh 0.00 1.24 -2.06; Rh 1.41 -1.16 -1.59; Rh -1.41 -1.16 -1.59; Rh 0.00 -3.35 -1.24; Rh 2.68 1.14 -2.07; Rh -2.68 1.14 -2.07; Rh 0.00 -0.79 -3.91"}, "saddle on the terrace": {"energy_over_the_terrace_site_eV": 0.295, "nearest_neighbours_A": "2 Rh at 2.34, 1 Rh at 2.75", "distance_beyond_the_edge's_row_A": -3.46, "height_over_the_edge's_row_A": 1.92, "most_displaced_atom_of_the_slab": "Rh, by 0.13 Å", "adatom's_Bader_charge_e": 1.27, "adatom's_Hirshfeld_moment_muB": 0.0, "change_in_the_work_function_eV": -0.94, "adatom's_rough_share_of_the_motion_along_the_path": 0.93, "atoms_around_the_adatom_A": "Zr 0.00 0.00 0.00; Rh 0.56 -1.67 -1.54; Rh -0.88 0.79 -2.02; Rh 1.84 0.70 -1.92; Rh -2.17 -1.56 -1.53; Rh 3.20 -1.57 -1.58; Rh 0.51 2.99 -2.48; Rh -0.84 -3.81 -1.18; Rh -3.52 0.69 -2.03; Rh -0.83 -1.25 -3.85"}, "site at the brink": {"energy_over_the_terrace_site_eV": 0.335, "nearest_neighbours_A": "1 Rh at 2.39, 2 Rh at 2.41", "distance_beyond_the_edge's_row_A": -0.72, "height_over_the_edge's_row_A": 1.83, "most_displaced_atom_of_the_slab": "Rh, by 0.14 Å", "adatom's_Bader_charge_e": 1.2, "adatom's_Hirshfeld_moment_muB": 0.0, "change_in_the_work_function_eV": -0.95, "atoms_around_the_adatom_A": "Zr 0.00 0.00 0.00; Rh 0.00 1.24 -2.04; Rh 1.41 -1.16 -1.58; Rh -1.41 -1.16 -1.58; Rh 2.67 1.14 -2.03; Rh -2.67 1.14 -2.03; Rh 0.00 -0.85 -3.84"}, "saddle of the descent by a hop": {"energy_over_the_terrace_site_eV": 1.2, "nearest_neighbours_A": "2 Rh at 2.27", "distance_beyond_the_edge's_row_A": 0.81, "height_over_the_edge's_row_A": 1.63, "most_displaced_atom_of_the_slab": "Rh, by 0.12 Å", "adatom's_Bader_charge_e": 1.15, "adatom's_Hirshfeld_moment_muB": 0.0, "change_in_the_work_function_eV": -1.06, "adatom's_rough_share_of_the_motion_along_the_path": 0.95, "atoms_around_the_adatom_A": "Zr 0.00 0.00 0.00; Rh 1.44 0.45 -1.69; Rh -1.44 0.45 -1.69; Rh 0.00 2.67 -2.11; Rh 1.34 -1.56 -3.41; Rh -1.34 -1.56 -3.41; Rh 0.00 0.69 -3.96"}, "saddle of the descent by exchange": {"energy_over_the_terrace_site_eV": 0.745, "nearest_neighbours_A": "1 Rh at 2.31, 1 Rh at 2.41, 1 Rh at 2.58", "distance_beyond_the_edge's_row_A": -0.77, "height_over_the_edge's_row_A": 1.45, "most_displaced_atom_of_the_slab": "Rh, by 1.04 Å, with its neighbours 1 Zr at 2.31, 1 Rh at 2.43 Å", "adatom's_Bader_charge_e": 1.28, "adatom's_Hirshfeld_moment_muB": 0.0, "change_in_the_work_function_eV": -0.8, "adatom's_rough_share_of_the_motion_along_the_path": 0.3, "atoms_around_the_adatom_A": "Zr 0.00 0.00 0.00; Rh -0.64 -1.96 -1.03; Rh 1.15 1.28 -1.70; Rh -1.58 1.22 -1.63; Rh 2.35 -1.06 -1.21; Rh -2.99 -1.01 -1.20; Rh 1.10 -0.80 -3.44; Rh -1.54 -0.81 -3.39; Rh -0.23 3.45 -2.12"}, "site at the step's foot": {"energy_over_the_terrace_site_eV": -1.088, "nearest_neighbours_A": "2 Rh at 2.52, 3 Rh at 2.66", "distance_beyond_the_edge's_row_A": 2.32, "height_over_the_edge's_row_A": 0.02, "most_displaced_atom_of_the_slab": "Rh, by 0.08 Å", "adatom's_Bader_charge_e": 1.41, "adatom's_Hirshfeld_moment_muB": 0.0, "change_in_the_work_function_eV": -0.54, "atoms_around_the_adatom_A": "Zr 0.00 0.00 0.00; Rh 1.36 0.24 -2.11; Rh -1.36 0.24 -2.11; Rh 0.00 -2.03 -1.71; Rh -1.34 2.26 -0.44; Rh 1.34 2.26 -0.44; Rh 0.00 2.50 -2.67; Rh 2.68 -2.02 -1.76; Rh -2.68 -2.02 -1.76"}, "saddle along the step's foot": {"energy_over_the_terrace_site_eV": -0.698, "nearest_neighbours_A": "1 Rh at 2.37, 1 Rh at 2.51, 1 Rh at 2.74, 1 Rh at 2.76", "distance_beyond_the_edge's_row_A": 2.8, "height_over_the_edge's_row_A": -0.14, "most_displaced_atom_of_the_slab": "Rh, by 0.16 Å", "adatom's_Bader_charge_e": 1.39, "adatom's_Hirshfeld_moment_muB": 0.0, "change_in_the_work_function_eV": -0.54, "adatom's_rough_share_of_the_motion_along_the_path": 0.97, "atoms_around_the_adatom_A": "Zr 0.00 0.00 0.00; Rh -0.29 0.82 -2.20; Rh 1.11 -1.53 -1.64; Rh -1.62 -1.50 -1.62; Rh -0.28 2.71 -0.40; Rh 2.40 0.74 -2.02; Rh 2.38 2.75 -0.39; Rh -2.96 0.74 -2.05; Rh -0.27 -3.79 -1.24; Rh -2.94 2.76 -0.40; Rh 1.07 3.02 -2.61; Rh -0.28 -1.19 -3.97"}}, "clean_surface": {"work_function_eV": {"PBEsol": 5.1, "r²SCAN+rVV10": 5.03, "RPBE": 4.79}, "largest_Hirshfeld_moment_of_an_atom_muB": {"PBEsol": 0.0, "r²SCAN+rVV10": 0.74, "RPBE": 0.0}}, "free_atom": {"moment_muB": {"PBEsol": 4.0, "r²SCAN+rVV10": 4.0, "RPBE": 2.0}, "note": "Each is that method's lowest state, while the real atom has 2 unpaired electrons (by ASE's table)."}, "notes_on_the_results": {"doubts": ["The clean slab is magnetic in r²SCAN+rVV10 (up to 0.74 μB on an atom), but not in PBEsol and RPBE. That magnetism may be an error of the functional, which its values then carry."]}, "run_times": ["r²SCAN+rVV10 relaxation of a bulk metal in the DFT code (1 atoms): 9 s on 8 vCPUs (AMD EPYC).", "r²SCAN+rVV10 relaxation of a clean slab (80 atoms): 2,381 s on 16 vCPUs (AMD EPYC).", "PBEsol relaxation of a bulk metal in the DFT code (1 atoms): 8 s on 8 vCPUs (AMD EPYC).", "PBEsol relaxation of a clean slab, 2 runs (80 atoms): 177 to 420 s each on 16 vCPUs (AMD EPYC).", "search for sites and paths on the learned potential PET-MAD-S v1.6.0 (81 atoms): 353 s on 8 vCPUs (Intel Xeon).", "PBEsol single points that steer the search in the DFT code, 6 runs (81 atoms): 12 to 24 s each on one H100.", "search for sites and paths on the learned potential PET-MAD-S v1.6.0, corrected to the DFT points so far, 3 runs (81 atoms): 648 to 803 s each on 8 vCPUs (AMD EPYC).", "PBEsol points that settle a minimum, and its search for lower states, in the DFT code, 4 runs (81 atoms): 34 to 38 s each on one H100.", "PBEsol points that settle a saddle, and its search for lower states, in the DFT code, 4 runs (81 atoms): 40 to 58 s each on one H100.", "PBEsol single point of a clean slab, with the search for lower states, in the DFT code (80 atoms): 501 s on 16 vCPUs (AMD EPYC).", "PBEsol states of a free atom in the DFT code (1 atoms): 100 s on 8 vCPUs (AMD EPYC).", "PBEsol single points for the adatom's vibrations in the DFT code, 6 runs (81 atoms): 25 to 60 s each on one H100.", "r²SCAN+rVV10 single point of a clean slab, with the search for lower states, in the DFT code (80 atoms): 631 s on 16 vCPUs (AMD EPYC).", "r²SCAN+rVV10 states of a free atom in the DFT code (1 atoms): 291 s on 8 vCPUs (AMD EPYC).", "r²SCAN+rVV10 points that settle a minimum, and its search for lower states, in the DFT code, 3 runs (81 atoms): 68 to 115 s each on one H100.", "r²SCAN+rVV10 points that settle a saddle, and its search for lower states, in the DFT code, 4 runs (81 atoms): 67 to 100 s each on one H100.", "RPBE relaxation of a bulk metal in the DFT code (1 atoms): 8 s on 8 vCPUs (AMD EPYC).", "RPBE relaxation of a clean slab, 2 runs (80 atoms): 194 to 525 s each on 16 vCPUs (AMD EPYC).", "RPBE single point of a clean slab, with the search for lower states, in the DFT code (80 atoms): 476 s on 16 vCPUs (AMD EPYC).", "RPBE states of a free atom in the DFT code (1 atoms): 22 s on 8 vCPUs (AMD EPYC).", "RPBE points that settle a minimum, and its search for lower states, in the DFT code, 3 runs (81 atoms): 38 to 47 s each on one H100.", "RPBE points that settle a saddle, and its search for lower states, in the DFT code, 4 runs (81 atoms): 44 to 67 s each on one H100."]}